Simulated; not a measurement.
{"formula": "SrLaON", "space_group": "R3m", "property": "orbital make-up of the electronic states", "method": {"name": "r²SCAN, with Löwdin's projections of the states", "program": "our DFT code", "known_error": "In our tests on 61 crystals, our DFT code and VASP agreed within 0.05 eV on a centre and 1 point on a share nine times in ten, but another choice of orbitals often changes a share by 10 to 60% of itself, and typically moves a centre by 0.1 eV, or by 0.3 for an early metal's d and 0.7 for a metal's p."}, "notes": ["Our DFT code projects the states on free atoms' orbitals, made orthogonal by Löwdin's method, and our own script averages over energy, so counts and shares are approximate.", "A shell's centre is the mean energy of the middle 80% of its filled states, over all its element's atoms, and its marks are the means around their 10% and 90% points. Its count includes its share of the bonds, so a formally empty shell has one too.", "What a shell has below the lowest energy that is counted, as in the 2s bands of N, O and F, is left out, so its count can be short.", "Energies are from the valence-band top, and states are counted down to −12 eV. A shell may have gaps between its marks, so its centre is a mean and needn't be a level. Weight in a distant band can pull a mark far out, and the centre too.", "The shares of the highest filled and the lowest empty state are means over any states that are degenerate with them. Those within 0.3 eV can differ, since a flatter band nearby can outweigh that state.", "The rest of the states lies in shells that aren't named, such as most elements' outer s, or in no orbital, as between the atoms. Most metals' empty p shells aren't projected on, so their neighbours' counts and shares take in part of that weight.", "The empty d shell of Sr is projected on for the shares, and not for the counts.", "The d shells of Sr and La are wide enough to take in part of the neighbours' states, so their weight in the filled states can be too high.", "The f shell of La is empty in the free atom, so its count is mixed in from other states, and its weight in the filled states depends much on the projection.", "r²SCAN puts the empty f levels of La too low, so their share of the lowest empty states can be too high.", "The remaining notes are on the crystal's structure and ground state.", "The gap in r²SCAN is typically 20 to 30% too narrow, by our tests."], "structure": {"cell": {"a": 3.722, "c": 18.144}, "sites": [["Sr", "3a", 0, 0, 0], ["La", "3a", 0, 0, 0.4969], ["O", "3a", 0, 0, 0.2518], ["N", "3a", 0, 0, 0.7624]], "relaxed_in": "r²SCAN", "starting_structure": "a calculated one from the Alexandria database"}, "values": {"filled_shells": {"La 5d": {"electrons_per_atom": 1.6, "centre_eV": -1.56, "lower_mark_eV": -7.1, "upper_mark_eV": -0.2}, "La 4f": {"electrons_per_atom": 0.2, "centre_eV": -0.85, "lower_mark_eV": -4.4, "upper_mark_eV": -0.2}, "O 2p": {"electrons_per_atom": 5.1, "centre_eV": -2.36, "lower_mark_eV": -2.7, "upper_mark_eV": -1.5}, "N 2p": {"electrons_per_atom": 4.2, "centre_eV": -0.45, "lower_mark_eV": -1.3, "upper_mark_eV": -0.1}}, "shares_within_0.3_eV_of_the_valence_band_top_percent": {"N 2p": 67, "La 5d": 9, "Sr 4d": 8, "O 2p": 6, "La 4f": 3, "the rest": 7}, "shares_within_0.3_eV_of_the_conduction_band_bottom_percent": {"Sr 4d": 44, "La 5d": 43, "N 2p": 7, "La 4f": 4, "O 2p": 2, "the rest": 2}, "shares_of_the_highest_filled_state_percent": {"N 2p": 68, "O 2p": 12, "Sr 4d": 5, "La 5d": 5, "La 4f": 1, "the rest": 9}, "shares_of_the_lowest_empty_state_percent": {"Sr 4d": 45, "La 5d": 42, "N 2p": 7, "La 4f": 3, "O 2p": 1, "the rest": 2}}, "ground_state": {"method": "r²SCAN", "program": "our DFT code", "energy_above_hull_meV_per_atom": 29, "magnetic_order": "none"}, "run_times": {"this_property": ["Our DFT code, r²SCAN single point with density of states, 2 runs (4 atoms, 8×8×8 k-mesh, 18×18×18 k-mesh for the density of states): 38 s each on 4 vCPUs (AMD EPYC).", "Of these, the runs added for the analysis of the shells (methods run: r²SCAN) used 2.5 vCPU-minutes.", "Of these, the runs added for the analysis of the band edges (methods run: r²SCAN) used 2.5 vCPU-minutes.", "A calculation may also rest on runs that weren't added for it."]}}